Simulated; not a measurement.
{"formula": "YRhCu4", "space_group": "Cmmm", "property": "optical response and colour of a metal", "method": {"name": "r²SCAN", "program": "dft", "known_error": "In our tests on 21 metals, its reflectance near 633 nm missed the measured one by 4 percentage points in the median, but by 19 to 28 in copper, TiN and AuAl₂, and in an earlier test by 38 in VN."}, "notes": ["The spectrum is that of independent particles, without local fields or spin–orbit coupling. The free electrons' damping isn't calculated, but taken as 0.1 eV. The transitions between bands are smeared by 0.1 eV, and their lifetimes, which would smooth peaks and dips, are left out.", "A reflectance is a flat surface's at normal incidence, and the colour is that of its mirror reflection in daylight. They and ε are means over polarisations. The film is free-standing and has that mean ε, and the sunlight is AM1.5G. The sphere is far smaller than the wavelength, and a value for a range is a mean over photon energy.", "r²SCAN puts the filled d bands of Cu too high, so any transitions from them begin too low, in a true metal by some tenths of an eV.", "The lowest plasmon is taken as the first energy at which ε₁ rises through zero with an ε₂ under 2, or under 5 if that zero is sharp. The strongest peak of energy loss can lie far higher. Over 8 eV ε₁ often grazes zero, so the plasmon can be many eV wide, and another zero could have counted. Its energy hasn't been tested against measurement."], "caution": "The crystal's structure or ground state is in some doubt; see the notes after the results.", "structure": {"cell": {"a": 4.844, "b": 9.186, "c": 3.994}, "sites": [["Y", "2a", 0, 0, 0], ["Rh", "2c", 0.5, 0, 0.5], ["Cu", "4f", 0.25, 0.25, 0.5], ["Cu", "4i", 0, 0.3246, 0]], "relaxed_in": "r²SCAN", "starting_structure": "a guess, made by putting other elements into another crystal's structure, and relaxing or resizing it with learned potentials"}, "values": {"unscreened_plasma_energy_of_free_electrons_eV": 4.5, "least_unscreened_plasma_energy_over_polarisations_eV": 3.19, "polarisation_of_plasmon_and_onset": "along c", "lowest_plasmon_eV": 12.31, "interband_onset_eV": null, "reflectance_percent": {"450 nm": 62, "550 nm": 69, "633 nm": 68, "650 nm": 68}, "permittivity_at_633_nm": {"ε1": -10, "ε2": 27}, "interband_ε2": {"0.5 eV": 100, "0.75 eV": 42, "1 eV": 31, "1.25 eV": 35, "1.5 eV": 34, "2 eV": 26, "3 eV": 9.9, "5 eV": 5.6}, "plasmonic_quality_−ε1/ε2_at_633_nm": 0.37, "colour_CIELAB": {"L*": 86, "a*": -1, "b*": 5, "C*": 5}, "sunlight_absorbed_by_an_opaque_piece_percent": 33, "daylight_through_a_10_nm_film_percent": 20, "width_of_hyperbolic_range_eV": 0.0, "absorption_of_a_small_sphere_in_water_um2_per_um3": {"400 to 700 nm": 16, "700 to 1350 nm": 3.6}, "mean_interband_ε2_from_800_to_2500_nm": 43}, "ground_state": {"method": "r²SCAN", "program": "dft", "energy_above_hull_meV_per_atom": 0, "magnetic_order": "none"}, "notes_on_the_results": {"notes": ["The free electrons' plasma energy is 4.50 eV (4.2 along a, 3.2 along b and 5.8 along c). The plasmon is given for light polarised along c, where the crystal conducts best. That polarisation's ε₁ first rises through zero at 7.29 eV, but with an ε₂ of 2.5 that is too damped to count as a plasmon. With such a loss a zero counts only if its width is under a fifth of its energy, and this one's width is 3.04 eV. The lowest zero that is sharp, or has little loss, is the plasmon at 12.31 eV.", "Up to 8 eV, the mean ε₂ of the transitions between bands has a local peak of 100 at 0.5 eV. For light polarised along c, the ε₂ of the transitions between bands is already over 1 at 0.3 eV, the lowest energy that is looked at, so no onset is given. A clear window, in which it stays under 1 just above the plasmon, is looked for only where the plasmon lies under 5 eV.", "At 633 nm, depending on the polarisation, it reflects 62% along a, 69% along b and 72% along c, a contrast of 10 points.", "The absorption of a small sphere of it in water has no strong, clear peak between 0.5 and 5 eV, but rises to 86 μm² per μm³ by 5 eV. The sphere's plasmon needs ε₁ near −3.5 and a small ε₂.", "From 0.81 eV to 1.91 eV, ε₁ is negative for one polarisation and positive for another, and that is the widest of several such stretches. But to count as hyperbolic it has to be larger in size than ε₂ in both, and no such range is 0.05 eV wide. Within that stretch it comes nearest at 1.20 eV, where ε is 14 + 28i along a, 8.3 + 45i along b and −26 + 34i along c.", "The remaining notes are on the crystal's structure and ground state.", "Learned potentials relaxed some other structures of this formula and put them higher, and DFT didn't calculate them, so one may still be lower."]}, "run_times": {"this_property": ["r²SCAN single point with independent-particle optics (6 atoms, 720 k-points, 38 empty bands): 29 min on 4 vCPUs (AMD EPYC)."]}}